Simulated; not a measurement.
{"material": "amorphous Zn₇₉Hf₂₁ oxide", "family": "amorphous oxide semiconductors", "design": {"base": "Zn", "second": "Hf", "second_percent": 21, "third": null, "third_percent": 0, "fourth": null, "fourth_percent": 0}, "nominal_atomic_percent": {"Hf": 9.5, "O": 54.75, "Zn": 35.75}, "method": "One cell of this glass, which learned potentials quenched from the melt and DFT then relaxed. One cell's values scatter about the glass's. Springs kept the hot anions from pairing. So fast a quench leaves more disorder than a real glass has, and the composition may really crystallise or unmix. VASP then calculated the cells in r²SCAN+rVV10 at one k-point, without spin. A cell counts as relaxed if no force is over 0.15 eV/Å. A learned potential proposes how the ions follow a strain or a field, and directions in which it slides are pinned. That can leave one cell's modulus a fifth too high. The moduli are Voigt's averages, an upper bound. Neighbours are counted within 1.32 times the cation's usual distance to its three nearest anions, and their means are over the cations. The mean bond length averages each kind of bond's median. The formation energy is from the elements' crystals and molecules, whose runs had their own cutoff and k-meshes, with no correction. The electrons' responses are plain r²SCAN's. ε∞ is from our DFT code, by perturbation theory on a 3×3×3 mesh, with the cells as VASP had relaxed them. The ions' part of κ is VASP's, with Born charges from a finite field at one k-point. The spectrum is VASP's, of independent electrons on a 3×3×3 mesh, with the empty bands raised by HSE06's shift. Tauc's line is fitted where α is 30,000 to 200,000 per cm, and no gap is given where it ends well below the cells' lowest transitions. The index is at 633 nm, from our DFT code's ε∞, with that spectrum's dispersion.", "check_against_measurements": {"summary": "Against measurements on dense films and bulk glasses of oxides and oxynitrides, this method's mean error, and its root-mean-square error in a change, were: density 1% low and 5% (45 cases); Young's modulus 18% low and 21% (29 cases); index 1% high and 3% (34 cases); dielectric constant κ 3% low and 37% (76 cases); Tauc gap 13% low and 23% (31 cases, and 1 with no value). Over amorphous materials of all sorts, they were 1% high and 2% for 50 bond lengths, and 1% high and 13% for 53 coordination numbers. No formation energy or thermal conductivity was compared. Those cases had ε∞ from VASP's finite field at one k-point, so the index and κ with our DFT code's ε∞ haven't been compared with measurements.", "properties": {"density": {"bar": "met", "least_change_taken_as_resolved": "12%"}, "Young's modulus": {"bar": "missed, with an error in a change of 21% (23% among films), against a bar of 11% and 64% for predicting no change", "least_change_taken_as_resolved": "26%"}, "refractive index": {"bar": "missed, with an error in a change of 4.1% among films, against a bar of 3.5% and 19% for predicting no change", "least_change_taken_as_resolved": "7%"}, "dielectric constant κ": {"bar": "missed, with an error in a change of 37% (45% among films), against a bar of 15% and 90% for predicting no change", "least_change_taken_as_resolved": "57%"}, "mean bond length": {"bar": "missed, with an error in a change of 2.7% among films, against a bar of 2% and 22% for predicting no change", "least_change_taken_as_resolved": "4%"}, "mean coordination number": {"bar": "missed, with an error in a change of 13% (15% among films), against a bar of 10% and 69% for predicting no change", "least_change_taken_as_resolved": "17%"}}}, "atoms_in_the_cell": {"Hf": 10, "O": 56, "Zn": 36}, "density_g_per_cm3": 6.618, "youngs_modulus_gpa": 99.777, "mean_coordination": 4.587, "mean_bond_length_angstrom": 2.014, "formation_energy_ev_per_atom": -2.15, "static_dielectric_constant": 15.937, "refractive_index": 2.057, "bulk_modulus_gpa": 108.308, "shear_modulus_gpa": 37.052, "electronic_dielectric_constant": 4.074, "hse06_gap_between_levels_at_gamma_ev": 3.247, "failures": [], "structure_from_the_learned_potential": {"cubic_cell_side_angstrom": 10.836, "positions_angstrom": {"Hf": [[7.182, 0.368, 4.317], [9.737, 0.785, 0.764], [7.035, 2.455, 1.791], [1.885, 8.02, 4.153], [10.636, 7.702, 6.947], [3.937, 4.357, 0.609], [8.12, 5.099, 5.887], [6.863, 9.015, 1.771], [0.629, 2.779, 6.071], [6.805, 5.938, 2.818]], "O": [[4.106, 2.259, 3.95], [7.353, 3.905, 7.297], [5.116, 2.137, 8.303], [3.571, 6.24, 10.712], [3.984, 10.323, 6.686], [5.094, 2.583, 1.045], [10.615, 0.892, 6.69], [9.079, 4.779, 9.955], [8.131, 0.809, 8.024], [0.186, 3.192, 8.086], [6.895, 6.916, 6.264], [9.342, 6.077, 7.198], [2.31, 8.878, 10.374], [8.047, 9.503, 3.33], [5.054, 8.883, 0.862], [8.482, 6.2, 4.123], [9.677, 3.841, 5.313], [9.177, 8.786, 8.075], [1.305, 9.059, 7.444], [2.818, 7.963, 2.457], [1.567, 9.922, 4.529], [0.733, 6.742, 5.369], [7.662, 7.195, 1.367], [0.147, 2.405, 0.327], [1.118, 6.322, 8.151], [9.104, 2.247, 2.024], [8.221, 9.947, 0.351], [2.745, 0.385, 1.962], [7.243, 2.443, 3.78], [7.131, 9.776, 5.844], [4.025, 7.823, 8.504], [2.268, 1.626, 6.196], [2.608, 3.942, 2.032], [5.548, 4.38, 9.888], [5.61, 10.315, 9.026], [1.91, 4.234, 5.523], [3.385, 7.3, 5.446], [5.939, 1.366, 5.721], [4.17, 5.326, 7.311], [10.411, 0.064, 9.784], [6.216, 4.95, 4.717], [5.02, 5.464, 2.032], [9.061, 0.671, 4.642], [10.656, 10.62, 2.132], [7.514, 4.379, 1.655], [0.133, 7.766, 3.037], [10.612, 5.08, 2.099], [10.247, 7.387, 10.492], [6.255, 0.369, 2.422], [2.88, 3.654, 9.866], [2.247, 0.839, 9.086], [6.098, 7.784, 3.312], [9.731, 8.775, 5.492], [0.736, 2.359, 3.8], [6.942, 6.677, 9.286], [7.608, 1.738, 10.766]], "Zn": [[7.713, 7.59, 7.834], [5.652, 3.15, 4.684], [9.462, 2.433, 3.952], [6.844, 2.055, 7.3], [7.674, 8.106, 4.814], [4.06, 3.76, 8.336], [5.086, 6.274, 5.832], [3.955, 1.084, 5.53], [5.856, 10.023, 7.138], [7.341, 0.056, 9.662], [1.441, 2.441, 9.699], [3.248, 8.556, 6.945], [0.811, 3.35, 1.921], [2.636, 3.52, 3.914], [9.366, 4.101, 0.906], [9.933, 1.495, 8.416], [3.923, 0.633, 8.379], [2.681, 9.51, 1.283], [1.405, 10.712, 6.357], [4.416, 9.04, 9.915], [5.0, 6.246, 9.064], [2.266, 7.09, 9.524], [10.81, 6.947, 1.358], [10.397, 5.94, 3.906], [2.332, 5.761, 6.598], [9.072, 10.437, 6.514], [10.494, 5.019, 8.612], [1.321, 0.59, 3.211], [10.001, 9.497, 3.638], [4.277, 7.18, 1.534], [1.314, 10.066, 9.253], [7.317, 4.669, 9.075], [5.858, 2.401, 10.031], [8.431, 6.593, 10.577], [9.58, 9.081, 9.951], [4.374, 1.181, 2.295]]}}, "structure_relaxed_by_dft": {"cubic_cell_side_angstrom": 10.81, "positions_angstrom": {"Hf": [[7.162, 0.385, 4.307], [9.691, 0.745, 0.76], [7.009, 2.462, 1.778], [1.878, 7.977, 4.135], [10.607, 7.696, 6.944], [3.939, 4.357, 0.607], [8.083, 5.109, 5.876], [6.837, 9.032, 1.762], [0.642, 2.779, 6.062], [6.825, 5.939, 2.796]], "O": [[4.095, 2.233, 3.918], [7.353, 3.881, 7.265], [5.079, 2.136, 8.261], [3.612, 6.247, 10.676], [3.973, 10.286, 6.647], [5.071, 2.572, 1.025], [10.62, 0.91, 6.677], [9.056, 4.754, 9.922], [8.123, 0.817, 7.994], [0.19, 3.208, 8.066], [6.87, 6.899, 6.251], [9.297, 6.086, 7.193], [2.3, 8.859, 10.34], [8.033, 9.512, 3.314], [5.011, 8.919, 0.886], [8.463, 6.192, 4.11], [9.708, 3.917, 5.264], [9.156, 8.782, 8.069], [1.301, 9.048, 7.43], [2.783, 7.91, 2.427], [1.59, 9.889, 4.513], [0.737, 6.714, 5.389], [7.656, 7.208, 1.362], [0.09, 2.431, 0.335], [1.107, 6.33, 8.151], [9.052, 2.154, 2.051], [8.207, 9.918, 0.348], [2.698, 0.408, 1.925], [7.204, 2.459, 3.771], [7.109, 9.756, 5.825], [4.047, 7.828, 8.466], [2.302, 1.647, 6.258], [2.611, 3.957, 2.047], [5.545, 4.346, 9.866], [5.593, 10.308, 9.005], [1.934, 4.221, 5.524], [3.375, 7.276, 5.413], [5.909, 1.355, 5.703], [4.157, 5.325, 7.293], [10.386, 0.083, 9.751], [6.201, 4.953, 4.694], [5.031, 5.439, 2.03], [9.02, 0.721, 4.682], [10.638, 10.531, 2.104], [7.533, 4.376, 1.641], [0.127, 7.682, 3.056], [10.586, 5.014, 2.103], [10.245, 7.345, 10.48], [6.244, 0.368, 2.395], [2.841, 3.703, 9.844], [2.281, 0.848, 9.192], [6.078, 7.784, 3.296], [9.717, 8.763, 5.479], [0.735, 2.335, 3.823], [6.925, 6.66, 9.272], [7.604, 1.734, 10.732]], "Zn": [[7.683, 7.593, 7.822], [5.618, 3.153, 4.676], [9.424, 2.467, 3.953], [6.816, 2.043, 7.273], [7.631, 8.095, 4.8], [4.03, 3.755, 8.307], [5.061, 6.257, 5.797], [3.941, 1.069, 5.49], [5.842, 9.978, 7.133], [7.336, 0.042, 9.617], [1.419, 2.462, 9.695], [3.226, 8.521, 6.92], [0.834, 3.301, 1.946], [2.657, 3.524, 3.917], [9.383, 4.019, 0.868], [9.908, 1.525, 8.39], [3.863, 0.654, 8.288], [2.648, 9.484, 1.284], [1.416, 10.69, 6.32], [4.389, 9.047, 9.894], [4.995, 6.233, 9.038], [2.281, 7.074, 9.505], [10.788, 6.875, 1.373], [10.388, 5.818, 3.952], [2.311, 5.761, 6.599], [9.059, 10.431, 6.499], [10.465, 5.035, 8.597], [1.288, 0.568, 3.206], [9.977, 9.389, 3.593], [4.297, 7.173, 1.555], [1.31, 10.058, 9.228], [7.3, 4.638, 9.056], [5.824, 2.352, 9.994], [8.417, 6.558, 10.556], [9.597, 9.044, 9.944], [4.353, 1.153, 2.247]]}}, "run_times": ["r²SCAN response to a field in our DFT code, 4 runs (97 to 102 atoms): 29 to 34 s each on one H100."]}